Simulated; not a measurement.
{"series": "on several surfaces: MoF₆ binds at X–H and loses F as HF", "what_changes": "the surface", "about": "These values are gathered from the members' own records, and the series may have further members that aren't given here. A pair of members is compared in the methods that have both. The methods disagree on it if two put it in opposite orders, each by more than any stated margin, and it's otherwise too close to tell if one is within that margin. Signs are counted likewise. A percentage is null where the mean size is within the margin. Agreement between methods doesn't show that they're right.", "quantities": [{"quantity": "the barrier from the lowest earlier minimum on the surface to the saddle, in eV"}, {"quantity": "the largest rise on the whole way from the reactants to the products, any desorption included, in eV"}, {"quantity": "the saddle's energy from the gas, in eV"}, {"quantity": "the adsorption energy, in eV", "methods_and_checks": [{"for": ["hydroxylated monoclinic HfO₂(-111), with 2.3 terminal OH and 2.3 bridging OH per nm²", "hydroxylated α-Al₂O₃(0001), with 15.3 bridging OH per nm²"], "about": "Plane-wave PAW DFT on slabs in the DFT code, with no zero-point terms. A learned potential proposed the structures, r²SCAN+rVV10 converged them, and any other method is a single point on those. This sort of step missed our check against measurements. Against 4 measured apparent activation energies, of silanes with silica's OH and of water with Al–CH₃, with zero-point terms added, r²SCAN+rVV10 was off by 0.27 eV on average (31% of their mean size), and too low in 2. On the same structures the error was 0.26 eV (30%) in HSE06-D3(BJ), 0.28 eV (33%) in rev-vdW-DF2, 0.48 eV (56%) in RPBE. Of 5 differences over 0.3 eV between those cases, r²SCAN+rVV10 had the right sign in 3, and was off by 0.45 eV (55%) on average. One reference was measured in supercritical CO₂, and one is our slope through two measured rates. No barrier of a metal precursor, or on a nitride, was checked. As a rough test of energies, one molecule's ligand exchanges in r²SCAN+rVV10 released this share of a whole cycle's measured heat, which includes the film's condensation: 72% for Al₂O₃. RPBE has no dispersion term, so can put a state that dispersion binds, as it does a large adsorbed molecule, far too high. The methods' agreement is therefore also counted without it."}, {"for": ["β-Si₃N₄(0001) with 6.0 NH₂ and 6.0 NH per nm²"], "about": "Plane-wave PAW DFT on slabs in the DFT code, with no zero-point terms. A learned potential proposed the structures, r²SCAN+rVV10 converged them, and any other method is a single point on those. This sort of step missed our check against measurements. Against 4 measured apparent activation energies, of silanes with silica's OH and of water with Al–CH₃, with zero-point terms added, r²SCAN+rVV10 was off by 0.27 eV on average (31% of their mean size), and too low in 2. On the same structures the error was 0.26 eV (30%) in HSE06-D3(BJ), 0.28 eV (33%) in rev-vdW-DF2, 0.48 eV (56%) in RPBE. Of 5 differences over 0.3 eV between those cases, r²SCAN+rVV10 had the right sign in 3, and was off by 0.45 eV (55%) on average. One reference was measured in supercritical CO₂, and one is our slope through two measured rates. No barrier of a metal precursor, or on a nitride, was checked. As a rough test of energies, one molecule's ligand exchanges in r²SCAN+rVV10 released this share of a whole cycle's measured heat, which includes the film's condensation: 72% for Al₂O₃. RPBE has no dispersion term, so can put a state that dispersion binds, as it does a large adsorbed molecule, far too high. The methods' agreement is therefore also counted without it. A value “on a cluster” is a hybrid's on the slab, corrected to the named method on a cluster that is cut from it, and so isn't independent of that hybrid's."}], "members": [{"member": "hydroxylated monoclinic HfO₂(-111), with 2.3 terminal OH and 2.3 bridging OH per nm²", "note": "Its own record lists a doubt.", "r²SCAN+rVV10": -2.9, "HSE06-D3(BJ)": -2.6, "rev-vdW-DF2": -2.1, "RPBE": -0.24, "ωB97M-V": -2.84}, {"member": "hydroxylated α-Al₂O₃(0001), with 15.3 bridging OH per nm²", "note": "Its own record lists a doubt. In its adsorbed state a bond of the surface's own has already changed. Its barrier is out of a deeper well, in which a bond has already changed.", "r²SCAN+rVV10": -0.86, "HSE06-D3(BJ)": -0.72, "rev-vdW-DF2": -0.63, "RPBE": 0.65, "ωB97M-V": -0.67}, {"member": "β-Si₃N₄(0001) with 6.0 NH₂ and 6.0 NH per nm²", "note": "Its own record lists a doubt.", "r²SCAN+rVV10": -1.08, "HSE06-D3(BJ)": -1.04, "rev-vdW-DF2": -0.8, "RPBE": 0.15, "ωB97M-V on a cluster": -1.07}], "agreement": {"margin": 0.03, "all methods but RPBE and ωB97M-V on a cluster": {"on_each_member's_sign": {"agree": 3, "disagree": 0}, "on_each_pair's_order": {"agree": 3, "disagree": 0}}, "all methods": {"on_each_member's_sign": {"agree": 1, "disagree": 2}, "on_each_pair's_order": {"agree": 3, "disagree": 0}}, "HSE06-D3(BJ) against r²SCAN+rVV10": {"on_each_member's_sign": {"agree": 3, "disagree": 0}, "on_each_pair's_order": {"agree": 3, "disagree": 0}, "mean_difference": 0.16, "mean_absolute_difference_as_percent_of_the_mean_size": 9.9, "mean_absolute_difference_in_changes_between_members_as_percent_of_their_mean_size": 12.7}, "rev-vdW-DF2 against r²SCAN+rVV10": {"on_each_member's_sign": {"agree": 3, "disagree": 0}, "on_each_pair's_order": {"agree": 3, "disagree": 0}, "mean_difference": 0.437, "mean_absolute_difference_as_percent_of_the_mean_size": 27.1, "mean_absolute_difference_in_changes_between_members_as_percent_of_their_mean_size": 27.9}, "ωB97M-V against r²SCAN+rVV10": {"on_each_member's_sign": {"agree": 2, "disagree": 0}, "on_each_pair's_order": {"agree": 1, "disagree": 0}, "mean_difference": 0.125, "mean_absolute_difference_as_percent_of_the_mean_size": 6.6, "mean_absolute_difference_in_changes_between_members_as_percent_of_their_mean_size": 6.4}, "RPBE against r²SCAN+rVV10": {"on_each_member's_sign": {"agree": 1, "disagree": 2}, "on_each_pair's_order": {"agree": 3, "disagree": 0}, "mean_difference": 1.8, "mean_absolute_difference_as_percent_of_the_mean_size": 111.6, "mean_absolute_difference_in_changes_between_members_as_percent_of_their_mean_size": 70.1}}}, {"quantity": "the reaction energy, in eV", "methods_and_checks": [{"for": ["hydroxylated monoclinic HfO₂(-111), with 2.3 terminal OH and 2.3 bridging OH per nm²", "hydroxylated α-Al₂O₃(0001), with 15.3 bridging OH per nm²"], "about": "Plane-wave PAW DFT on slabs in the DFT code, with no zero-point terms. A learned potential proposed the structures, r²SCAN+rVV10 converged them, and any other method is a single point on those. This sort of step missed our check against measurements. Against 4 measured apparent activation energies, of silanes with silica's OH and of water with Al–CH₃, with zero-point terms added, r²SCAN+rVV10 was off by 0.27 eV on average (31% of their mean size), and too low in 2. On the same structures the error was 0.26 eV (30%) in HSE06-D3(BJ), 0.28 eV (33%) in rev-vdW-DF2, 0.48 eV (56%) in RPBE. Of 5 differences over 0.3 eV between those cases, r²SCAN+rVV10 had the right sign in 3, and was off by 0.45 eV (55%) on average. One reference was measured in supercritical CO₂, and one is our slope through two measured rates. No barrier of a metal precursor, or on a nitride, was checked. As a rough test of energies, one molecule's ligand exchanges in r²SCAN+rVV10 released this share of a whole cycle's measured heat, which includes the film's condensation: 72% for Al₂O₃. RPBE has no dispersion term, so can put a state that dispersion binds, as it does a large adsorbed molecule, far too high. The methods' agreement is therefore also counted without it."}, {"for": ["β-Si₃N₄(0001) with 6.0 NH₂ and 6.0 NH per nm²"], "about": "Plane-wave PAW DFT on slabs in the DFT code, with no zero-point terms. A learned potential proposed the structures, r²SCAN+rVV10 converged them, and any other method is a single point on those. This sort of step missed our check against measurements. Against 4 measured apparent activation energies, of silanes with silica's OH and of water with Al–CH₃, with zero-point terms added, r²SCAN+rVV10 was off by 0.27 eV on average (31% of their mean size), and too low in 2. On the same structures the error was 0.26 eV (30%) in HSE06-D3(BJ), 0.28 eV (33%) in rev-vdW-DF2, 0.48 eV (56%) in RPBE. Of 5 differences over 0.3 eV between those cases, r²SCAN+rVV10 had the right sign in 3, and was off by 0.45 eV (55%) on average. One reference was measured in supercritical CO₂, and one is our slope through two measured rates. No barrier of a metal precursor, or on a nitride, was checked. As a rough test of energies, one molecule's ligand exchanges in r²SCAN+rVV10 released this share of a whole cycle's measured heat, which includes the film's condensation: 72% for Al₂O₃. RPBE has no dispersion term, so can put a state that dispersion binds, as it does a large adsorbed molecule, far too high. The methods' agreement is therefore also counted without it. A value “on a cluster” is a hybrid's on the slab, corrected to the named method on a cluster that is cut from it, and so isn't independent of that hybrid's."}], "members": [{"member": "hydroxylated monoclinic HfO₂(-111), with 2.3 terminal OH and 2.3 bridging OH per nm²", "note": "Its own record lists a doubt.", "r²SCAN+rVV10": -2.78, "HSE06-D3(BJ)": -2.93, "rev-vdW-DF2": -2.23, "RPBE": -1.22, "ωB97M-V": -3.02}, {"member": "hydroxylated α-Al₂O₃(0001), with 15.3 bridging OH per nm²", "note": "Its own record lists a doubt. Its barrier is out of a deeper well, in which a bond has already changed.", "r²SCAN+rVV10": -0.72, "HSE06-D3(BJ)": -0.99, "rev-vdW-DF2": -0.67, "RPBE": -0.07, "ωB97M-V": -0.79}, {"member": "β-Si₃N₄(0001) with 6.0 NH₂ and 6.0 NH per nm²", "note": "Its own record lists a doubt.", "r²SCAN+rVV10": -0.95, "HSE06-D3(BJ)": -1.37, "rev-vdW-DF2": -0.89, "RPBE": -0.34, "ωB97M-V on a cluster": -1.17}], "agreement": {"margin": 0.03, "all methods but RPBE and ωB97M-V on a cluster": {"on_each_member's_sign": {"agree": 3, "disagree": 0}, "on_each_pair's_order": {"agree": 3, "disagree": 0}}, "all methods": {"on_each_member's_sign": {"agree": 3, "disagree": 0}, "on_each_pair's_order": {"agree": 3, "disagree": 0}}, "HSE06-D3(BJ) against r²SCAN+rVV10": {"on_each_member's_sign": {"agree": 3, "disagree": 0}, "on_each_pair's_order": {"agree": 3, "disagree": 0}, "mean_difference": -0.28, "mean_absolute_difference_as_percent_of_the_mean_size": 18.9, "mean_absolute_difference_in_changes_between_members_as_percent_of_their_mean_size": 13.1}, "rev-vdW-DF2 against r²SCAN+rVV10": {"on_each_member's_sign": {"agree": 3, "disagree": 0}, "on_each_pair's_order": {"agree": 3, "disagree": 0}, "mean_difference": 0.22, "mean_absolute_difference_as_percent_of_the_mean_size": 14.8, "mean_absolute_difference_in_changes_between_members_as_percent_of_their_mean_size": 24.3}, "ωB97M-V against r²SCAN+rVV10": {"on_each_member's_sign": {"agree": 2, "disagree": 0}, "on_each_pair's_order": {"agree": 1, "disagree": 0}, "mean_difference": -0.155, "mean_absolute_difference_as_percent_of_the_mean_size": 8.9, "mean_absolute_difference_in_changes_between_members_as_percent_of_their_mean_size": 8.3}, "RPBE against r²SCAN+rVV10": {"on_each_member's_sign": {"agree": 3, "disagree": 0}, "on_each_pair's_order": {"agree": 3, "disagree": 0}, "mean_difference": 0.94, "mean_absolute_difference_as_percent_of_the_mean_size": 63.4, "mean_absolute_difference_in_changes_between_members_as_percent_of_their_mean_size": 46.1}}}]}